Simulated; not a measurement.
{"formula": "Na2UO2(BO3)", "space_group": "Cmcm", "property": "surface energy and band edges", "of": {"face": "(1 1 0)", "termination": "O, with U at 0.99 Å beneath it as cut"}, "method": {"name": "r²SCAN+U (U = 1 eV on uranium) on a slab, with HSE06 for the band edges that are marked so", "program": "dft", "known_error": "Magnets with a gap are untested, and on ten faces of other crystals ionisation energies were on average 0.8 eV too low in r²SCAN and 0.4 eV off in HSE06, and up to 1.7 and 1.1 too low. No slab in those tests had a U."}, "notes": ["The slab was started in the crystal's magnetic order, and no other was tried at the face.", "The moments are sizes, for each element's outermost atoms, however deep those lie. Each is within a sphere whose radius is about 0.4 of its atom's shortest bond, so a change in that bond at the face changes the value by that alone.", "The cut isn't flat, but goes round some atoms.", "The cut breaks 9.6 Na–O (2.36 Å) and 9.6 U–O (2.52 Å) bonds per nm², for the two new faces together.", "In the slab's middle, the orbitals that have a U started from the crystal's own filling. Near its faces they went on from a thinner slab's, which had started from that too. The free atoms were slightly shaken. The outer ions' other fillings weren't searched, and one may lie lower.", "The slab is bare and stoichiometric. A learned potential (PET-OMat) chose its cut and starting positions, from which r²SCAN+U relaxed it, with its middle held. A reconstruction may have been missed.", "The remaining notes are on the crystal's structure and ground state.", "The ground state's moments on uranium are the spins alone, without the orbital moments that spin–orbit coupling brings. The real moments on uranium, and their order, may be quite different, or they may vanish.", "In our tests on UO₂, CeO₂ and CeF₃, the gap in r²SCAN+U was about 1 to 3 eV too narrow (against the measured gaps in Chen and Kaltsoyannis, J. Phys. Chem. C 126, 11426, 2022; Lukens et al., Chemical Science, 2023; and Itoh et al., Journal of Luminescence, 2009).", "With spin–orbit coupling a gap in r²SCAN+U is usually too narrow, so it needn't be nearer the real one than the gap without.", "r²SCAN+U can choose the wrong magnetic order, or give one to a crystal that really has none."], "caution": "Some of these results are doubtful; see the notes after them.", "values": {"surface_energy_J_per_m2": 0.87, "ionisation_energy_eV": 4.47, "electron_affinity_eV": 2.36, "ionisation_energy_hse06_eV": 5.15, "electron_affinity_hse06_eV": 1.58, "gap_at_face_eV": 2.11, "tensile_surface_stress_averaged_over_directions_N_per_m": 0.6, "outer_atoms_move_out_from_slab_middle_A": {"O": -0.35}, "moment_within_spheres_of_topmost_atoms_μB": {"U": 0.76}, "their_moment_within_spheres_in_the_crystal_μB": {"U": 0.78}}, "structure": {"cell": {"a": 9.941, "b": 6.626, "c": 6.972}, "sites": [["Na", "8e", 0.1873, 0, 0], ["U", "4c", 0, 0.356, 0.25], ["B", "4c", 0, 0.802, 0.25], ["O", "4c", 0, 0.0074, 0.25], ["O", "8f", 0, 0.3075, 0.5826], ["O", "8g", 0.1924, 0.3424, 0.25]], "relaxed_in": "r²SCAN+U (U = 1 eV on uranium)", "starting_structure": "a calculated one from the Open Quantum Materials Database", "slab": {"atoms": 54, "thickness_A": 16.5, "surface_cell": {"a": 5.97, "b": 6.97, "gamma": 90.0}}}, "ground_state": {"method": "r²SCAN+U", "program": "dft", "energy_above_hull_meV_per_atom": 0, "magnetic_order": "antiferromagnetic"}, "notes_on_the_results": {"notes": ["In HSE06 the crystal and the slab may have their open shells in different states, so its band edges are less sure.", "The values leave out spin–orbit coupling, which takes the crystal's gap from 2.11 to 1.88 eV, and can move both band edges.", "Another cut of this face gives 0.83 J/m²."]}, "run_times": {"this_property": ["The learned potential PET-OMat, first guess at the structure, which DFT may not use (18 atoms): 10 s on 4 vCPUs (AMD EPYC).", "The learned potential PET-OMat, screening and relaxations of candidate slabs, 3 runs (at most 96 atoms): from 2.8 min (1 face) to 10 min (12 faces) on 16 vCPUs (AMD EPYC), summing to 17 min.", "r²SCAN+U relaxation in a fixed cell, 13 runs (spin-polarised): from 2.2 min (18 atoms, 60 k-points, 5 steps) to 38 min (90 atoms, 9 k-points, cell with vacuum, 5 steps) on 16 vCPUs (AMD EPYC), summing to 3.3 h.", "r²SCAN+U single point, 3 runs (18 atoms, spin-polarised): from 66 s (4×4×4 k-mesh) to 78 s (60 k-points) on 4 vCPUs (AMD EPYC), summing to 3.7 min.", "r²SCAN+U single point, 15 runs (spin-polarised, cell with vacuum): from 45 s (36 atoms, 6 k-points) to 10 min (90 atoms, 12 k-points) on 16 vCPUs (AMD EPYC), summing to 44 min.", "r²SCAN+U single point with band energies, 2 runs (90 atoms, 12 k-points, bands at 20 k-points, spin-polarised, cell with vacuum): 11 to 13 min each on 32 vCPUs (AMD EPYC).", "r²SCAN+U single point with band energies (18 atoms, 45 k-points, bands at 1 k-point, spin-polarised): 46 s on 4 vCPUs (AMD EPYC).", "r²SCAN+U single point with band energies, 3 runs (54 atoms, spin-polarised, cell with vacuum): from 8.3 min to 11 min (both of those: 12 k-points, bands at 29 k-points) on 16 vCPUs (AMD EPYC), summing to 29 min.", "HSE06 single point with band energies, 2 runs (18 atoms, 45 k-points, bands at 3 k-points, spin-polarised): 2.9 to 3.0 min each on 16 vCPUs (AMD EPYC).", "PBEsol+U single point, 2 runs (18 atoms, 3×3×3 k-mesh, spin-polarised): 17 to 18 s each on 4 vCPUs (AMD EPYC).", "PBEsol+U search for the lowest filling of the orbitals (18 atoms, 3×3×3 k-mesh, spin-polarised, light settings): 49 s on 4 vCPUs (AMD EPYC).", "HSE06 single point, 5 runs (spin-polarised, cell with vacuum): from 20 min (36 atoms, 6 k-points) to 76 min (36 atoms, 9 k-points) on 16 vCPUs (AMD EPYC), summing to 3.9 h.", "Together these used 153 vCPU-hours.", "These runs were for 5 cuts of its faces together."]}}